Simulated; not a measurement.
{"formula": "Tl2PuGeTe4", "space_group": "P2/m", "property": "Bader charges", "method": {"name": "r²SCAN+rVV10, with Bader's analysis of the density", "program": "our DFT code", "known_error": "In our tests on over 100 crystals, our DFT code's and VASP's mean charges of an element differed by 0.01 e in the median, and by about 0.3 e at most, in perchlorates, where our DFT code's match a calculation with all the electrons."}, "notes": ["Sites are numbered by element in the order of the structure's list, and are given only where an element's atoms differ by 0.05 e or more.", "A Bader charge is not an oxidation state: in a salt it's usually smaller, and in an alloy it also counts how the atoms share the space.", "Our own script averages the atoms' charges, and gives any maximum of the density on a bond between two like atoms of a non-metal or metalloid to those atoms.", "Electrons between the atoms, as in an electride, count as an atom's unless the density has a maximum there.", "The values leave out spin–orbit coupling.", "The remaining notes are on the crystal's structure and ground state.", "A partly filled 5f shell has several states in r²SCAN, and a calculation can end in one that is up to 0.1 eV per atom above the lowest, with another gap and another ranking of the magnetic orders. In our tests, r²SCAN's volumes for metals with moments on plutonium ran from 6% too small to 10% too large.", "The ground state's moments on plutonium are the spins alone, without the orbital moments that spin–orbit coupling brings. The real moments on plutonium, and their order, may be quite different, and in many such metals they vanish.", "DFT can miss strong correlation in the 5f bands of plutonium, so the real states at the Fermi level may be quite different.", "The ground state's two gaps alone don't show whether spin–orbit coupling has inverted the bands.", "r²SCAN+rVV10 can give a metal moments that are too large, or that the real one lacks, and can choose the wrong order."], "caution": "The crystal's structure or ground state is in some doubt; see the notes after the results.", "values": {"mean_charges_e": {"Tl": 0.45, "Pu": 1.56, "Ge": 0.51, "Te": -0.74}, "charges_of_unlike_sites_e": {"Tl1": 0.43, "Tl2": 0.48, "Te1": -0.81, "Te2": -0.68}, "mean_basin_volumes_Å3": {"Tl": 31.5, "Pu": 22.4, "Ge": 20.7, "Te": 39.4}}, "structure": {"cell": {"a": 7.675, "b": 4.416, "c": 8.165, "beta": 107.67}, "sites": [["Tl", "1a", 0, 0, 0], ["Tl", "1e", 0.5, 0.5, 0], ["Pu", "1f", 0, 0.5, 0.5], ["Ge", "1g", 0.5, 0, 0.5], ["Te", "2m", 0.2432, 0, 0.7139], ["Te", "2n", 0.2658, 0.5, 0.2909]], "relaxed_in": "r²SCAN+rVV10", "starting_structure": "a calculated one from the Alexandria database"}, "ground_state": {"method": "r²SCAN+rVV10", "program": "our DFT code", "energy_above_hull_meV_per_atom": 70, "magnetic_order": "antiferromagnetic"}, "notes_on_the_results": {"notes": ["The remaining notes are on the crystal's structure and ground state.", "The ground state's bands, in r²SCAN+rVV10, touch or overlap only slightly, and that functional can close a real gap."]}, "run_times": {"this_property": ["Our DFT code, r²SCAN+rVV10 single point with Bader charges (16 atoms, 192 k-points, spin-polarised): 6.4 min on 16 vCPUs (Intel Xeon)."]}}